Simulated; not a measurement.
{"formula": "K2LiUBr6", "space_group": "Fm-3m", "property": "band gap", "method": {"name": "HSE06, without phonons or spin–orbit coupling", "program": "dft", "known_error": "We have no test on such magnets, and in our tests on four magnetic dioxides of actinides HSE06 missed the measured gap by 0.3 eV on average."}, "notes": ["The least direct gap is taken within one spin.", "Spin–orbit coupling, which is left out, splits a partly filled f shell, and may change this gap markedly.", "The remaining notes are on the crystal's structure and ground state.", "The ground state's moments on uranium are the spins alone, without the orbital moments that spin–orbit coupling brings. The real moments on uranium, and their order, may be quite different, or they may vanish.", "r²SCAN+U can choose the wrong magnetic order, or give one to a crystal that really has none."], "caution": "The crystal's structure or ground state is in some doubt; see the notes after the results.", "structure": {"cell": {"a": 11.146}, "sites": [["K", "8c", 0.25, 0.25, 0.25], ["Li", "4a", 0, 0, 0], ["U", "4b", 0.5, 0.5, 0.5], ["Br", "24e", 0.2414, 0, 0]], "relaxed_in": "r²SCAN+U (U = 1 eV on uranium)", "starting_structure": "a calculated one from the Alexandria database"}, "values": {"band_gap_eV": 2.6, "gap_type": "indirect", "valence_top_at": "L", "conduction_bottom_at": "Γ", "least_direct_gap_eV": 2.65, "least_direct_gap_at": "Γ", "band_gap_with_spin_orbit_eV": null, "sizes_of_the_largest_moments_within_atomic_spheres_μB": {"U": 2.77}}, "ground_state": {"method": "r²SCAN+U", "program": "dft", "energy_above_hull_meV_per_atom": 82, "band_gap_eV": 2.21, "band_gap_with_spin_orbit_eV": 1.98, "magnetic_order": "ferromagnetic", "kind_of_order_is_decided_in_this_method": false}, "notes_on_the_results": {"notes": ["Both edges belong to the majority spin.", "HSE06 with spin–orbit coupling isn't set up here for magnets. The change that the coupling makes in r²SCAN+U would leave a gap of 2.37 eV, but what it does to this partly filled shell there needn't hold in HSE06.", "The remaining notes are on the crystal's structure and ground state.", "The magnetic order is undecided, since the lowest states are too close to rank with confidence. The spins lie 7.9 Å or more apart and hardly couple, so they would be paramagnetic at all but the lowest temperatures."]}, "run_times": {"this_property": ["HSE06 single point with band energies, 2 runs (10 atoms, 3×3×3 k-mesh, bands at 3 k-points, spin-polarised): 59 to 78 s each on 16 vCPUs (Intel Xeon).", "PBEsol+U single point, 3 runs (10 atoms, 2×2×2 k-mesh, spin-polarised): 7 to 17 s each on 4 vCPUs (Intel Xeon), summing to 34 s.", "PBEsol+U search for the lowest filling of the orbitals (10 atoms, 2×2×2 k-mesh, spin-polarised, light settings): 57 s on 4 vCPUs (Intel Xeon).", "Together these used 43 vCPU-minutes."]}}